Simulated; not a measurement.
{"formula": "CdInSbS", "space_group": "R3m", "property": "surface energy and work function", "of": {"face": "(1 0 -1 1)", "terminations": ["Cd, with Sb at 0.49 Å beneath it as cut", "S, with In at 0.45 Å beneath it as cut"]}, "method": {"name": "r²SCAN+rVV10 on a slab", "program": "dft", "known_error": "In our r²SCAN tests, work functions were 0.2 eV too low on average and up to 0.7 (37 faces of 16 crystals), and five elements' mean surface energies within 21% of measurement; compounds' are untested."}, "notes": ["The surface stress is rough: in our test on one face of a metal, it went from 0.8 to 1.9 N/m with the mesh and the thickness.", "The cut breaks 6.3 Cd–S (2.66 Å) and 3.1 In–Sb (2.75 Å) bonds per nm², for the two new faces together.", "The slab's two sides differ, so its energy and stress are their means, and any pair of numbers is in the order of the terminations.", "The slab is bare and stoichiometric. A learned potential (PET-OMat) chose its cut and starting positions, from which r²SCAN+rVV10 relaxed it, with its middle held. A reconstruction may have been missed, and no other thickness was tried.", "The values leave out spin–orbit coupling."], "caution": "Some of these results are doubtful; see the notes after them.", "values": {"mean_surface_energy_J_per_m2": 0.62, "work_function_eV": null, "mean_tensile_surface_stress_averaged_over_directions_N_per_m": -0.4, "outer_atoms_move_out_from_slab_middle_A": [{"Cd": -1.3}, {"S": -0.19}]}, "structure": {"cell": {"a": 4.421, "c": 21.256}, "sites": [["Cd", "3a", 0, 0, 0], ["In", "3a", 0, 0, 0.4879], ["Sb", "3a", 0, 0, 0.869], ["S", "3a", 0, 0, 0.3689]], "relaxed_in": "r²SCAN+rVV10", "starting_structure": "a guess, made by putting other elements into a structure that a learned potential had relaxed, and scaling its cell", "slab": {"atoms": 16, "thickness_A": 15.1, "surface_cell": {"a": 4.42, "b": 7.53, "gamma": 107.1}}}, "ground_state": {"method": "r²SCAN+rVV10", "program": "dft", "energy_above_hull_meV_per_atom": 70, "magnetic_order": "none"}, "notes_on_the_results": {"notes": ["The crystal has next to no gap, but the slab has one of 0.36 eV, and its Fermi level is taken at the middle of that. So its levels are unreliable, and aren't given as values.", "Relaxing moves Cd atoms by up to 1.5 Å, so the values are of a face that has rearranged, and may no longer end as it was cut.", "Another cut of this face gives 0.68 J/m², as the mean of its two sides.", "The remaining notes are on the crystal's structure and ground state.", "The ground state's bands, in r²SCAN+rVV10, touch or overlap only slightly, and that functional can close a real gap."]}, "run_times": {"this_property": ["The learned potential PET-OMat, first guess at the structure, which DFT may not use (4 atoms): 8 s on 4 vCPUs (AMD EPYC).", "The learned potential PET-OMat, screening and relaxations of candidate slabs, 3 runs (at most 112 atoms): from 33 s (1 face) to 2.4 min (12 faces) on 16 vCPUs (AMD EPYC), summing to 3.7 min.", "r²SCAN+rVV10 relaxation in a fixed cell, 4 runs (cell with vacuum): from 12 s (8 atoms, 81 k-points, 5 steps) to 2.7 min (32 atoms, 25 k-points, 11 steps) on 16 vCPUs (AMD EPYC), summing to 4.8 min.", "r²SCAN+rVV10 single point, 4 runs: from 41 s (16 atoms, 104 k-points, cell with vacuum) to 2.1 min (32 atoms, 56 k-points, cell with vacuum) on 16 vCPUs (AMD EPYC), summing to 5.0 min.", "r²SCAN+rVV10 single point, 4 runs: from 20 s (8 atoms, 169 k-points, cell with vacuum) to 91 s (4 atoms, 1,920 k-points) on 4 vCPUs (AMD EPYC), summing to 4.1 min.", "r²SCAN+rVV10 single point with band energies, 3 runs (cell with vacuum): from 71 s (16 atoms, 104 k-points, bands at 32 k-points) to 2.2 min (28 atoms, 64 k-points, bands at 20 k-points) on 16 vCPUs (AMD EPYC), summing to 5.5 min.", "Together these used 5.3 vCPU-hours.", "These runs were for 4 cuts of its faces together."]}}